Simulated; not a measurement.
{"material": "amorphous Zr₀.₈Ta₀.₂O₂.₁ on GaN", "family": "amorphous insulators on GaN and silicon carbide", "design": {"channel": "GaN", "host": "Zr", "guest": "Ta", "share": 0.2, "nitrogen": 0}, "what": "one periodic stack of amorphous Zr₀.₈Ta₀.₂O₂.₁ and GaN(0001), with two interfaces", "formula": "Ga120Ta6Zr24H18N120O72", "method": "Quenched from the melt with the learned potential PET-MAD, and partly relaxed in r²SCAN with the channel's inner planes held. The barriers use this stack's line-up, HSE06 edges for the channel, and dielectric-dependent PBE0 edges for the vibrating glass. The channel is two mirrored halves, whose backs are capped with hydrogen and face each other across a gap.", "check_against_measurements": {"summary": "Barriers for holes were compared with 18 photoemission values from three groups, mostly of simple oxides on GaN. A change of insulator within one group's values was 0.63 eV off, against 1.03 eV for predicting no change, but among the metal oxides alone it was hardly better than predicting no change. Barriers for electrons failed the same check (1.6 eV off, no better than no change), and oxynitrides, the interface's own dipole and the other properties are unchecked.", "properties": {"barrier for holes": {"bar": "missed, with an error in a change of 0.63 eV, where 0.5 was allowed and predicting no change gives 1.03", "least_change_taken_as_resolved": "0.65 eV"}}, "failed": {"barrier for electrons": "an error in a change of 1.63 eV, against a bar of 0.50 and 1.60 for predicting no change"}}, "known_limit": "Against 12 measured cases on GaN and SiC, ten of this method's conduction edges were within about 0.8 eV, as often high as low. MgO's was about 3 eV too low, and that of an oxide of Al and Ti 1.5 eV too high. So a change in the barrier for electrons between insulators was no better than predicting none.", "caveats": ["By our own rule, a cell is partly crystallised if its cations' strongest Bragg peak is over half a perfect crystal's. Glassy ones have 0.15 to 0.4 of it, and some lie between.", "The hybrid's gaps of these glasses can miss those of real films by about 2 eV either way. Silica's is 9.9 eV against a measured 8.9 (Afanas'ev and Stesmans, 2000), and MgO's barriers on GaN are 2.3 eV for holes and 0.1 for electrons, against a measured 1.2 and 2.8 (Supardan and colleagues, 2019)."], "against_photoemission": "This very pair wasn't compared. In the check's ZrO₂ on GaN, the insulator's conduction edge over the channel's valence edge is 0.32 eV below one group's measured value, and the barrier for holes is 0.75 eV above one group's measured value. This design may miss by another amount.", "quench_ps": 13.8, "partly_crystallised": false, "strongest_bragg_peak_of_the_cations": 0.443, "barriers_ev": {"electrons": 1.231, "holes": 1.163}, "r2scan_gap_at_one_k_point_ev": 2.331, "largest_force_left_ev_angstrom": 0.05, "structure_from_learned_potential": {"lattice_angstrom": [[9.567, 5.524, 0.0], [-9.567, 5.524, 0.0], [0.0, 0.0, 43.941]], "sites_fractional": [["Ga", 0.9976, 0.4929, 0.6387], ["Ga", 0.1666, 0.8328, 0.6382], ["Ga", 0.9965, 0.9963, 0.6388], ["Ga", 0.1669, 0.3322, 0.6384], ["Ga", 0.3336, 0.6646, 0.6384], ["Ga", 0.3342, 0.1619, 0.6391], ["Ga", 0.4962, 0.4942, 0.6389], ["Ga", 0.6648, 0.8314, 0.6374], ["Ga", 0.4985, 0.995, 0.6384], ["Ga", 0.6641, 0.3305, 0.6388], ["Ga", 0.8346, 0.663, 0.6385], ["Ga", 0.8334, 0.1632, 0.6388], ["N", 0.1637, 0.663, 0.6251], ["N", 0.3326, 0.9968, 0.6231], ["N", 0.1661, 0.1635, 0.6255], ["N", 0.3322, 0.4966, 0.6233], ["N", 0.4988, 0.8298, 0.6231], ["N", 0.4986, 0.33, 0.6237], ["N", 0.6656, 0.6624, 0.6253], ["N", 0.8328, 0.9984, 0.6233], ["N", 0.6671, 0.1647, 0.6251], ["N", 0.8324, 0.4959, 0.6238], ["N", 0.9986, 0.8313, 0.6238], ["N", 0.9992, 0.3288, 0.6236], ["Ga", 0.1663, 0.6662, 0.58], ["Ga", 0.3333, 0.9998, 0.5793], ["Ga", 0.1668, 0.1663, 0.5802], ["Ga", 0.3333, 0.4995, 0.5794], ["Ga", 0.4997, 0.8329, 0.5793], ["Ga", 0.4998, 0.3329, 0.5796], ["Ga", 0.6665, 0.6658, 0.58], ["Ga", 0.8336, 0.0002, 0.5793], ["Ga", 0.6668, 0.1665, 0.58], ["Ga", 0.8333, 0.4994, 0.5796], ["Ga", 0.9999, 0.8333, 0.5796], ["Ga", 0.9999, 0.3327, 0.5794], ["N", 0.0, 0.5, 0.5649], ["N", 0.1667, 0.8333, 0.5649], ["N", 0.0, 0.0, 0.5649], ["N", 0.1667, 0.3333, 0.5649], ["N", 0.3333, 0.6667, 0.5649], ["N", 0.3333, 0.1667, 0.5649], ["N", 0.5, 0.5, 0.5649], ["N", 0.6667, 0.8333, 0.5649], ["N", 0.5, 0.0, 0.5649], ["N", 0.6667, 0.3333, 0.5649], ["N", 0.8333, 0.6667, 0.5649], ["N", 0.8333, 0.1667, 0.5649], ["Ga", 0.0, 0.5, 0.5203], ["Ga", 0.1667, 0.8333, 0.5203], ["Ga", 0.0, 0.0, 0.5203], ["Ga", 0.1667, 0.3333, 0.5203], ["Ga", 0.3333, 0.6667, 0.5203], ["Ga", 0.3333, 0.1667, 0.5203], ["Ga", 0.5, 0.5, 0.5203], ["Ga", 0.6667, 0.8333, 0.5203], ["Ga", 0.5, 0.0, 0.5203], ["Ga", 0.6667, 0.3333, 0.5203], ["Ga", 0.8333, 0.6667, 0.5203], ["Ga", 0.8333, 0.1667, 0.5203], ["N", 0.1667, 0.6667, 0.5057], ["N", 0.3333, 1.0, 0.5057], ["N", 0.1667, 0.1667, 0.5057], ["N", 0.3333, 0.5, 0.5057], ["N", 0.5, 0.8333, 0.5057], ["N", 0.5, 0.3333, 0.5057], ["N", 0.6667, 0.6667, 0.5057], ["N", 0.8333, 1.0, 0.5057], ["N", 0.6667, 0.1667, 0.5057], ["N", 0.8333, 0.5, 0.5057], ["N", 0.0, 0.8333, 0.5057], ["N", 1.0, 0.3333, 0.5057], ["Ga", 0.1667, 0.6667, 0.4612], ["Ga", 0.3333, 1.0, 0.4612], ["Ga", 0.1667, 0.1667, 0.4612], ["Ga", 0.3333, 0.5, 0.4612], ["Ga", 0.5, 0.8333, 0.4612], ["Ga", 0.5, 0.3333, 0.4612], ["Ga", 0.6667, 0.6667, 0.4612], ["Ga", 0.8333, 1.0, 0.4612], ["Ga", 0.6667, 0.1667, 0.4612], ["Ga", 0.8333, 0.5, 0.4612], ["Ga", 0.0, 0.8333, 0.4612], ["Ga", 1.0, 0.3333, 0.4612], ["N", 0.0, 0.5, 0.4466], ["N", 0.1667, 0.8333, 0.4466], ["N", 0.0, 0.0, 0.4466], ["N", 0.1667, 0.3333, 0.4466], ["N", 0.3333, 0.6667, 0.4466], ["N", 0.3333, 0.1667, 0.4466], ["N", 0.5, 0.5, 0.4466], ["N", 0.6667, 0.8333, 0.4466], ["N", 0.5, 0.0, 0.4466], ["N", 0.6667, 0.3333, 0.4466], ["N", 0.8333, 0.6667, 0.4466], ["N", 0.8333, 0.1667, 0.4466], ["Ga", 0.0, 0.5, 0.4021], ["Ga", 0.1667, 0.8333, 0.4021], ["Ga", 0.0, 0.0, 0.4021], ["Ga", 0.1667, 0.3333, 0.4021], ["Ga", 0.3333, 0.6667, 0.4021], ["Ga", 0.3333, 0.1667, 0.4021], ["Ga", 0.5, 0.5, 0.4021], ["Ga", 0.6667, 0.8333, 0.4021], ["Ga", 0.5, 0.0, 0.4021], ["Ga", 0.6667, 0.3333, 0.4021], ["Ga", 0.8333, 0.6667, 0.4021], ["Ga", 0.8333, 0.1667, 0.4021], ["N", 0.1667, 0.6667, 0.3875], ["N", 0.3333, 1.0, 0.3875], ["N", 0.1667, 0.1667, 0.3875], ["N", 0.3333, 0.5, 0.3875], ["N", 0.5, 0.8333, 0.3875], ["N", 0.5, 0.3333, 0.3875], ["N", 0.6667, 0.6667, 0.3875], ["N", 0.8333, 1.0, 0.3875], ["N", 0.6667, 0.1667, 0.3875], ["N", 0.8333, 0.5, 0.3875], ["N", 0.0, 0.8333, 0.3875], ["N", 1.0, 0.3333, 0.3875], ["H", 0.3333, 1.0, 0.3643], ["H", 0.1667, 0.1667, 0.3643], ["H", 0.3333, 0.5, 0.3643], ["H", 0.5, 0.8333, 0.3643], ["H", 0.6667, 0.6667, 0.3643], ["H", 0.6667, 0.1667, 0.3643], ["H", 0.8333, 0.5, 0.3643], ["H", 0.0, 0.8333, 0.3643], ["H", 1.0, 0.3333, 0.3643], ["Ga", 0.0022, 0.5025, 0.0009], ["Ga", 0.1756, 0.8437, 0.001], ["Ga", 0.0015, 0.0032, 0.0015], ["Ga", 0.1738, 0.3366, 0.002], ["Ga", 0.3345, 0.6677, 0.0009], ["Ga", 0.3415, 0.1757, 0.9992], ["Ga", 0.5049, 0.507, 0.9998], ["Ga", 0.6695, 0.837, 0.0005], ["Ga", 0.5039, 0.0027, 1.0], ["Ga", 0.6713, 0.343, 0.9975], ["Ga", 0.8403, 0.6707, 0.0], ["Ga", 0.8384, 0.1709, 0.0006], ["N", 0.1681, 0.6716, 0.0141], ["N", 0.3419, 0.0093, 0.015], ["N", 0.1717, 0.1673, 0.0145], ["N", 0.3386, 0.5045, 0.0155], ["N", 0.5027, 0.8364, 0.0151], ["N", 0.5058, 0.3401, 0.0144], ["N", 0.6741, 0.6726, 0.0139], ["N", 0.8348, 0.0034, 0.0154], ["N", 0.6706, 0.1735, 0.0125], ["N", 0.8366, 0.5034, 0.0148], ["N", 0.0051, 0.8374, 0.0151], ["N", 0.0045, 0.337, 0.0153], ["Ga", 0.1667, 0.6673, 0.059], ["Ga", 0.3348, 0.0017, 0.0591], ["Ga", 0.1678, 0.1664, 0.0591], ["Ga", 0.3346, 0.5008, 0.0595], ["Ga", 0.5005, 0.834, 0.0592], ["Ga", 0.5011, 0.3341, 0.0586], ["Ga", 0.6678, 0.6674, 0.0587], ["Ga", 0.8332, 0.0004, 0.0594], ["Ga", 0.6671, 0.1682, 0.0581], ["Ga", 0.8332, 0.5, 0.059], ["Ga", 0.0004, 0.8334, 0.0592], ["Ga", 0.0004, 0.3337, 0.0594], ["N", 0.0, 0.5, 0.0737], ["N", 0.1667, 0.8333, 0.0737], ["N", 0.0, 0.0, 0.0737], ["N", 0.1667, 0.3333, 0.0737], ["N", 0.3333, 0.6667, 0.0737], ["N", 0.3333, 0.1667, 0.0737], ["N", 0.5, 0.5, 0.0737], ["N", 0.6667, 0.8333, 0.0737], ["N", 0.5, 0.0, 0.0737], ["N", 0.6667, 0.3333, 0.0737], ["N", 0.8333, 0.6667, 0.0737], ["N", 0.8333, 0.1667, 0.0737], ["Ga", 0.0, 0.5, 0.1182], ["Ga", 0.1667, 0.8333, 0.1182], ["Ga", 0.0, 0.0, 0.1182], ["Ga", 0.1667, 0.3333, 0.1182], ["Ga", 0.3333, 0.6667, 0.1182], ["Ga", 0.3333, 0.1667, 0.1182], ["Ga", 0.5, 0.5, 0.1182], ["Ga", 0.6667, 0.8333, 0.1182], ["Ga", 0.5, 0.0, 0.1182], ["Ga", 0.6667, 0.3333, 0.1182], ["Ga", 0.8333, 0.6667, 0.1182], ["Ga", 0.8333, 0.1667, 0.1182], ["N", 0.1667, 0.6667, 0.1328], ["N", 0.3333, 1.0, 0.1328], ["N", 0.1667, 0.1667, 0.1328], ["N", 0.3333, 0.5, 0.1328], ["N", 0.5, 0.8333, 0.1328], ["N", 0.5, 0.3333, 0.1328], ["N", 0.6667, 0.6667, 0.1328], ["N", 0.8333, 1.0, 0.1328], ["N", 0.6667, 0.1667, 0.1328], ["N", 0.8333, 0.5, 0.1328], ["N", 0.0, 0.8333, 0.1328], ["N", 1.0, 0.3333, 0.1328], ["Ga", 0.1667, 0.6667, 0.1773], ["Ga", 0.3333, 1.0, 0.1773], ["Ga", 0.1667, 0.1667, 0.1773], ["Ga", 0.3333, 0.5, 0.1773], ["Ga", 0.5, 0.8333, 0.1773], ["Ga", 0.5, 0.3333, 0.1773], ["Ga", 0.6667, 0.6667, 0.1773], ["Ga", 0.8333, 1.0, 0.1773], ["Ga", 0.6667, 0.1667, 0.1773], ["Ga", 0.8333, 0.5, 0.1773], ["Ga", 0.0, 0.8333, 0.1773], ["Ga", 1.0, 0.3333, 0.1773], ["N", 0.0, 0.5, 0.1919], ["N", 0.1667, 0.8333, 0.1919], ["N", 0.0, 0.0, 0.1919], ["N", 0.1667, 0.3333, 0.1919], ["N", 0.3333, 0.6667, 0.1919], ["N", 0.3333, 0.1667, 0.1919], ["N", 0.5, 0.5, 0.1919], ["N", 0.6667, 0.8333, 0.1919], ["N", 0.5, 0.0, 0.1919], ["N", 0.6667, 0.3333, 0.1919], ["N", 0.8333, 0.6667, 0.1919], ["N", 0.8333, 0.1667, 0.1919], ["Ga", 0.0, 0.5, 0.2364], ["Ga", 0.1667, 0.8333, 0.2364], ["Ga", 0.0, 0.0, 0.2364], ["Ga", 0.1667, 0.3333, 0.2364], ["Ga", 0.3333, 0.6667, 0.2364], ["Ga", 0.3333, 0.1667, 0.2364], ["Ga", 0.5, 0.5, 0.2364], ["Ga", 0.6667, 0.8333, 0.2364], ["Ga", 0.5, 0.0, 0.2364], ["Ga", 0.6667, 0.3333, 0.2364], ["Ga", 0.8333, 0.6667, 0.2364], ["Ga", 0.8333, 0.1667, 0.2364], ["N", 0.1667, 0.6667, 0.251], ["N", 0.3333, 1.0, 0.251], ["N", 0.1667, 0.1667, 0.251], ["N", 0.3333, 0.5, 0.251], ["N", 0.5, 0.8333, 0.251], ["N", 0.5, 0.3333, 0.251], ["N", 0.6667, 0.6667, 0.251], ["N", 0.8333, 1.0, 0.251], ["N", 0.6667, 0.1667, 0.251], ["N", 0.8333, 0.5, 0.251], ["N", 0.0, 0.8333, 0.251], ["N", 1.0, 0.3333, 0.251], ["H", 0.3333, 1.0, 0.2742], ["H", 0.1667, 0.1667, 0.2742], ["H", 0.3333, 0.5, 0.2742], ["H", 0.5, 0.8333, 0.2742], ["H", 0.6667, 0.6667, 0.2742], ["H", 0.6667, 0.1667, 0.2742], ["H", 0.8333, 0.5, 0.2742], ["H", 0.0, 0.8333, 0.2742], ["H", 1.0, 0.3333, 0.2742], ["Zr", 0.3528, 0.9852, 0.7073], ["O", 0.0302, 0.4782, 0.7833], ["O", 0.664, 0.3522, 0.6809], ["O", 0.0112, 0.9948, 0.7883], ["O", 0.0124, 0.6836, 0.8447], ["O", 0.3853, 0.8954, 0.9011], ["O", 0.4824, 0.981, 0.6792], ["Zr", 0.0839, 0.5673, 0.8258], ["O", 0.6839, 0.3852, 0.9559], ["O", 0.323, 0.318, 0.7329], ["O", 0.8348, 0.1375, 0.7923], ["O", 0.6641, 0.8148, 0.7825], ["Zr", 0.9403, 0.2804, 0.8644], ["O", 0.4687, 0.4658, 0.6808], ["Ta", 0.3138, 0.5292, 0.8777], ["O", 0.6576, 0.9633, 0.9055], ["Zr", 0.5103, 0.84, 0.7596], ["O", 0.1392, 0.7426, 0.7927], ["O", 0.6863, 0.4785, 0.9001], ["O", 0.6734, 0.977, 0.7336], ["Zr", 0.3681, 0.0414, 0.9303], ["O", 0.1956, 0.8989, 0.96], ["O", 0.3295, 0.8138, 0.7365], ["Zr", 0.0393, 0.3451, 0.9361], ["O", 0.3374, 0.6762, 0.9597], ["O", 0.187, 0.9832, 0.9036], ["Zr", 0.0239, 0.8521, 0.9343], ["O", 0.4532, 0.7001, 0.8936], ["O", 0.5342, 0.2638, 0.8388], ["Zr", 0.8548, 0.5121, 0.9286], ["O", 0.2128, 0.3126, 0.79], ["Zr", 0.5019, 0.3866, 0.928], ["O", 0.0289, 0.7008, 0.9069], ["Zr", 0.0128, 0.8186, 0.808], ["O", 0.4696, 0.1528, 0.7327], ["O", 0.1679, 0.8577, 0.6803], ["Zr", 0.0068, 0.8384, 0.7072], ["O", 0.3958, 0.5257, 0.8387], ["Ta", 0.56, 0.9574, 0.8667], ["O", 0.9699, 0.9788, 0.9599], ["Zr", 0.1852, 0.1487, 0.7611], ["O", 0.5145, 0.5156, 0.9585], ["O", 0.9711, 0.9722, 0.681], ["O", 0.9486, 0.1156, 0.8454], ["Zr", 0.683, 0.6548, 0.7581], ["O", 0.8805, 0.6776, 0.9581], ["O", 0.2489, 0.6858, 0.8565], ["O", 0.5206, 0.507, 0.7839], ["O", 0.1614, 0.9849, 0.7336], ["O", 0.6387, 0.2564, 0.7872], ["Ta", 0.0078, 0.3159, 0.7082], ["O", 0.4298, 0.9908, 0.8441], ["O", 0.4944, 0.9741, 0.7874], ["Zr", 0.831, 0.4874, 0.7067], ["O", 0.6618, 0.8541, 0.9581], ["O", 0.3775, 0.2029, 0.9564], ["O", 0.8834, 0.8578, 0.8394], ["O", 0.8784, 0.3832, 0.8332], ["Zr", 0.8287, 0.0059, 0.9314], ["Ta", 0.4731, 0.1189, 0.8063], ["Zr", 0.1524, 0.6463, 0.7538], ["O", 0.6416, 0.8978, 0.8398], ["O", 0.1733, 0.3328, 0.9608], ["O", 0.6845, 0.8615, 0.6786], ["O", 0.3188, 0.1183, 0.7891], ["O", 0.7005, 0.1485, 0.8639], ["O", 0.8589, 0.1569, 0.6818], ["Zr", 0.8185, 0.9627, 0.8089], ["O", 0.8673, 0.6582, 0.6802], ["Ta", 0.8072, 0.9782, 0.7073], ["Ta", 0.3578, 0.4914, 0.7975], ["O", 0.3413, 0.6484, 0.6791], ["O", 0.6733, 0.4918, 0.7318], ["Zr", 0.0185, 0.0029, 0.8672], ["O", 0.9917, 0.1589, 0.7305], ["O", 0.5038, 0.6603, 0.7358], ["O", 0.9725, 0.1786, 0.9038], ["O", 0.8645, 0.3697, 0.8988], ["Zr", 0.8342, 0.3045, 0.7821], ["Zr", 0.4798, 0.8104, 0.9335], ["O", 0.0007, 0.6604, 0.7309], ["O", 0.1589, 0.4794, 0.7298], ["Zr", 0.3516, 0.5222, 0.7072], ["O", 0.1577, 0.4757, 0.9037], ["O", 0.3262, 0.6364, 0.7831], ["O", 0.3742, 0.4154, 0.8972], ["O", 0.8383, 0.6893, 0.7863], ["O", 0.8676, 0.3441, 0.7343], ["O", 0.3579, 0.157, 0.6805], ["O", 0.5099, 0.2061, 0.9041], ["O", 0.9665, 0.4458, 0.6804], ["Zr", 0.1855, 0.8164, 0.8729], ["Zr", 0.4861, 0.3138, 0.7104], ["O", 0.8301, 0.8334, 0.7294], ["O", 0.1285, 0.4212, 0.8475], ["O", 0.8602, 0.1694, 0.9584], ["O", 0.9047, 0.9002, 0.9039], ["O", 0.4852, 0.9856, 0.9573], ["Zr", 0.6608, 0.3133, 0.8725], ["O", 0.9819, 0.4754, 0.9584], ["O", 0.1578, 0.3459, 0.681], ["O", 0.1486, 0.9514, 0.8457]]}, "structure_after_r2scan": {"lattice_angstrom": [[9.567, 5.524, 0.0], [-9.567, 5.524, 0.0], [0.0, 0.0, 43.941]], "sites_fractional": [["Ga", 0.9985, 0.4913, 0.6385], ["Ga", 0.1679, 0.8318, 0.638], ["Ga", 0.998, 0.995, 0.6387], ["Ga", 0.1679, 0.3311, 0.6382], ["Ga", 0.3352, 0.6638, 0.6383], ["Ga", 0.3354, 0.1609, 0.6389], ["Ga", 0.4973, 0.4929, 0.6387], ["Ga", 0.6662, 0.8306, 0.6371], ["Ga", 0.4999, 0.9943, 0.6383], ["Ga", 0.6655, 0.3297, 0.6386], ["Ga", 0.836, 0.6619, 0.6384], ["Ga", 0.835, 0.162, 0.6387], ["N", 0.1648, 0.6618, 0.6251], ["N", 0.334, 0.9959, 0.623], ["N", 0.1673, 0.1625, 0.6254], ["N", 0.3334, 0.4958, 0.6233], ["N", 0.5002, 0.8292, 0.623], ["N", 0.4998, 0.3289, 0.6236], ["N", 0.667, 0.6614, 0.6253], ["N", 0.8344, 0.9975, 0.6232], ["N", 0.6688, 0.1639, 0.625], ["N", 0.8338, 0.495, 0.6237], ["N", 1.0, 0.8302, 0.6237], ["N", 0.0003, 0.3276, 0.6234], ["Ga", 0.1664, 0.6661, 0.58], ["Ga", 0.3335, 0.9997, 0.5793], ["Ga", 0.1669, 0.1661, 0.5802], ["Ga", 0.3334, 0.4995, 0.5794], ["Ga", 0.4998, 0.833, 0.5792], ["Ga", 0.4999, 0.3327, 0.5796], ["Ga", 0.6666, 0.6656, 0.58], ["Ga", 0.8339, 0.0002, 0.5792], ["Ga", 0.6671, 0.1664, 0.58], ["Ga", 0.8334, 0.4993, 0.5796], ["Ga", 0.0, 0.8331, 0.5795], ["Ga", 0.0, 0.3325, 0.5794], ["N", 0.0, 0.5, 0.5649], ["N", 0.1667, 0.8333, 0.5649], ["N", 0.0, 0.0, 0.5649], ["N", 0.1667, 0.3333, 0.5649], ["N", 0.3333, 0.6667, 0.5649], ["N", 0.3333, 0.1667, 0.5649], ["N", 0.5, 0.5, 0.5649], ["N", 0.6667, 0.8333, 0.5649], ["N", 0.5, 0.0, 0.5649], ["N", 0.6667, 0.3333, 0.5649], ["N", 0.8333, 0.6667, 0.5649], ["N", 0.8333, 0.1667, 0.5649], ["Ga", 0.0, 0.5, 0.5203], ["Ga", 0.1667, 0.8333, 0.5203], ["Ga", 0.0, 0.0, 0.5203], ["Ga", 0.1667, 0.3333, 0.5203], ["Ga", 0.3333, 0.6667, 0.5203], ["Ga", 0.3333, 0.1667, 0.5203], ["Ga", 0.5, 0.5, 0.5203], ["Ga", 0.6667, 0.8333, 0.5203], ["Ga", 0.5, 0.0, 0.5203], ["Ga", 0.6667, 0.3333, 0.5203], ["Ga", 0.8333, 0.6667, 0.5203], ["Ga", 0.8333, 0.1667, 0.5203], ["N", 0.1667, 0.6667, 0.5057], ["N", 0.3333, 1.0, 0.5057], ["N", 0.1667, 0.1667, 0.5057], ["N", 0.3333, 0.5, 0.5057], ["N", 0.5, 0.8333, 0.5057], ["N", 0.5, 0.3333, 0.5057], ["N", 0.6667, 0.6667, 0.5057], ["N", 0.8333, 1.0, 0.5057], ["N", 0.6667, 0.1667, 0.5057], ["N", 0.8333, 0.5, 0.5057], ["N", 0.0, 0.8333, 0.5057], ["N", 1.0, 0.3333, 0.5057], ["Ga", 0.1667, 0.6667, 0.4612], ["Ga", 0.3333, 1.0, 0.4612], ["Ga", 0.1667, 0.1667, 0.4612], ["Ga", 0.3333, 0.5, 0.4612], ["Ga", 0.5, 0.8333, 0.4612], ["Ga", 0.5, 0.3333, 0.4612], ["Ga", 0.6667, 0.6667, 0.4612], ["Ga", 0.8333, 1.0, 0.4612], ["Ga", 0.6667, 0.1667, 0.4612], ["Ga", 0.8333, 0.5, 0.4612], ["Ga", 0.0, 0.8333, 0.4612], ["Ga", 1.0, 0.3333, 0.4612], ["N", 0.0, 0.5, 0.4466], ["N", 0.1667, 0.8333, 0.4466], ["N", 0.0, 0.0, 0.4466], ["N", 0.1667, 0.3333, 0.4466], ["N", 0.3333, 0.6667, 0.4466], ["N", 0.3333, 0.1667, 0.4466], ["N", 0.5, 0.5, 0.4466], ["N", 0.6667, 0.8333, 0.4466], ["N", 0.5, 0.0, 0.4466], ["N", 0.6667, 0.3333, 0.4466], ["N", 0.8333, 0.6667, 0.4466], ["N", 0.8333, 0.1667, 0.4466], ["Ga", 0.0, 0.5, 0.4021], ["Ga", 0.1667, 0.8333, 0.4021], ["Ga", 0.0, 0.0, 0.4021], ["Ga", 0.1667, 0.3333, 0.4021], ["Ga", 0.3333, 0.6667, 0.4021], ["Ga", 0.3333, 0.1667, 0.4021], ["Ga", 0.5, 0.5, 0.4021], ["Ga", 0.6667, 0.8333, 0.4021], ["Ga", 0.5, 0.0, 0.4021], ["Ga", 0.6667, 0.3333, 0.4021], ["Ga", 0.8333, 0.6667, 0.4021], ["Ga", 0.8333, 0.1667, 0.4021], ["N", 0.1667, 0.6667, 0.3875], ["N", 0.3333, 1.0, 0.3875], ["N", 0.1667, 0.1667, 0.3875], ["N", 0.3333, 0.5, 0.3875], ["N", 0.5, 0.8333, 0.3875], ["N", 0.5, 0.3333, 0.3875], ["N", 0.6667, 0.6667, 0.3875], ["N", 0.8333, 1.0, 0.3875], ["N", 0.6667, 0.1667, 0.3875], ["N", 0.8333, 0.5, 0.3875], ["N", 0.0, 0.8333, 0.3875], ["N", 1.0, 0.3333, 0.3875], ["H", 0.3333, 1.0, 0.3643], ["H", 0.1667, 0.1667, 0.3643], ["H", 0.3333, 0.5, 0.3643], ["H", 0.5, 0.8333, 0.3643], ["H", 0.6667, 0.6667, 0.3643], ["H", 0.6667, 0.1667, 0.3643], ["H", 0.8333, 0.5, 0.3643], ["H", 0.0, 0.8333, 0.3643], ["H", 1.0, 0.3333, 0.3643], ["Ga", 0.9972, 0.5019, 0.0004], ["Ga", 0.169, 0.8425, 0.001], ["Ga", 0.9958, 0.0026, 0.0015], ["Ga", 0.1688, 0.3365, 0.0013], ["Ga", 0.3312, 0.6673, 0.0011], ["Ga", 0.3361, 0.1755, 0.9994], ["Ga", 0.5008, 0.5067, 1.0], ["Ga", 0.6646, 0.8379, 0.0003], ["Ga", 0.4982, 0.002, 0.9999], ["Ga", 0.6657, 0.3411, 0.9973], ["Ga", 0.8338, 0.6689, 0.0001], ["Ga", 0.8349, 0.1721, 0.0004], ["N", 0.164, 0.6711, 0.0138], ["N", 0.3361, 0.0083, 0.0148], ["N", 0.1665, 0.1673, 0.0143], ["N", 0.3342, 0.5032, 0.0155], ["N", 0.4983, 0.8367, 0.0152], ["N", 0.5015, 0.3395, 0.0145], ["N", 0.6695, 0.6733, 0.014], ["N", 0.8303, 0.0041, 0.0154], ["N", 0.6659, 0.1723, 0.0125], ["N", 0.8317, 0.5022, 0.0146], ["N", 0.9991, 0.8363, 0.015], ["N", 0.0011, 0.3379, 0.0152], ["Ga", 0.166, 0.6671, 0.0588], ["Ga", 0.3341, 0.0016, 0.059], ["Ga", 0.1671, 0.1666, 0.059], ["Ga", 0.3338, 0.5004, 0.0594], ["Ga", 0.5001, 0.8341, 0.0592], ["Ga", 0.5006, 0.3341, 0.0586], ["Ga", 0.6672, 0.6676, 0.0587], ["Ga", 0.8326, 0.0004, 0.0594], ["Ga", 0.6664, 0.1679, 0.0581], ["Ga", 0.8326, 0.4998, 0.0588], ["Ga", 0.9996, 0.8333, 0.0592], ["Ga", 0.0001, 0.3339, 0.0593], ["N", 0.0, 0.5, 0.0737], ["N", 0.1667, 0.8333, 0.0737], ["N", 0.0, 0.0, 0.0737], ["N", 0.1667, 0.3333, 0.0737], ["N", 0.3333, 0.6667, 0.0737], ["N", 0.3333, 0.1667, 0.0737], ["N", 0.5, 0.5, 0.0737], ["N", 0.6667, 0.8333, 0.0737], ["N", 0.5, 0.0, 0.0737], ["N", 0.6667, 0.3333, 0.0737], ["N", 0.8333, 0.6667, 0.0737], ["N", 0.8333, 0.1667, 0.0737], ["Ga", 0.0, 0.5, 0.1182], ["Ga", 0.1667, 0.8333, 0.1182], ["Ga", 0.0, 0.0, 0.1182], ["Ga", 0.1667, 0.3333, 0.1182], ["Ga", 0.3333, 0.6667, 0.1182], ["Ga", 0.3333, 0.1667, 0.1182], ["Ga", 0.5, 0.5, 0.1182], ["Ga", 0.6667, 0.8333, 0.1182], ["Ga", 0.5, 0.0, 0.1182], ["Ga", 0.6667, 0.3333, 0.1182], ["Ga", 0.8333, 0.6667, 0.1182], ["Ga", 0.8333, 0.1667, 0.1182], ["N", 0.1667, 0.6667, 0.1328], ["N", 0.3333, 1.0, 0.1328], ["N", 0.1667, 0.1667, 0.1328], ["N", 0.3333, 0.5, 0.1328], ["N", 0.5, 0.8333, 0.1328], ["N", 0.5, 0.3333, 0.1328], ["N", 0.6667, 0.6667, 0.1328], ["N", 0.8333, 1.0, 0.1328], ["N", 0.6667, 0.1667, 0.1328], ["N", 0.8333, 0.5, 0.1328], ["N", 0.0, 0.8333, 0.1328], ["N", 1.0, 0.3333, 0.1328], ["Ga", 0.1667, 0.6667, 0.1773], ["Ga", 0.3333, 1.0, 0.1773], ["Ga", 0.1667, 0.1667, 0.1773], ["Ga", 0.3333, 0.5, 0.1773], ["Ga", 0.5, 0.8333, 0.1773], ["Ga", 0.5, 0.3333, 0.1773], ["Ga", 0.6667, 0.6667, 0.1773], ["Ga", 0.8333, 1.0, 0.1773], ["Ga", 0.6667, 0.1667, 0.1773], ["Ga", 0.8333, 0.5, 0.1773], ["Ga", 0.0, 0.8333, 0.1773], ["Ga", 1.0, 0.3333, 0.1773], ["N", 0.0, 0.5, 0.1919], ["N", 0.1667, 0.8333, 0.1919], ["N", 0.0, 0.0, 0.1919], ["N", 0.1667, 0.3333, 0.1919], ["N", 0.3333, 0.6667, 0.1919], ["N", 0.3333, 0.1667, 0.1919], ["N", 0.5, 0.5, 0.1919], ["N", 0.6667, 0.8333, 0.1919], ["N", 0.5, 0.0, 0.1919], ["N", 0.6667, 0.3333, 0.1919], ["N", 0.8333, 0.6667, 0.1919], ["N", 0.8333, 0.1667, 0.1919], ["Ga", 0.0, 0.5, 0.2364], ["Ga", 0.1667, 0.8333, 0.2364], ["Ga", 0.0, 0.0, 0.2364], ["Ga", 0.1667, 0.3333, 0.2364], ["Ga", 0.3333, 0.6667, 0.2364], ["Ga", 0.3333, 0.1667, 0.2364], ["Ga", 0.5, 0.5, 0.2364], ["Ga", 0.6667, 0.8333, 0.2364], ["Ga", 0.5, 0.0, 0.2364], ["Ga", 0.6667, 0.3333, 0.2364], ["Ga", 0.8333, 0.6667, 0.2364], ["Ga", 0.8333, 0.1667, 0.2364], ["N", 0.1667, 0.6667, 0.251], ["N", 0.3333, 1.0, 0.251], ["N", 0.1667, 0.1667, 0.251], ["N", 0.3333, 0.5, 0.251], ["N", 0.5, 0.8333, 0.251], ["N", 0.5, 0.3333, 0.251], ["N", 0.6667, 0.6667, 0.251], ["N", 0.8333, 1.0, 0.251], ["N", 0.6667, 0.1667, 0.251], ["N", 0.8333, 0.5, 0.251], ["N", 0.0, 0.8333, 0.251], ["N", 1.0, 0.3333, 0.251], ["H", 0.3333, 1.0, 0.2742], ["H", 0.1667, 0.1667, 0.2742], ["H", 0.3333, 0.5, 0.2742], ["H", 0.5, 0.8333, 0.2742], ["H", 0.6667, 0.6667, 0.2742], ["H", 0.6667, 0.1667, 0.2742], ["H", 0.8333, 0.5, 0.2742], ["H", 0.0, 0.8333, 0.2742], ["H", 1.0, 0.3333, 0.2742], ["Zr", 0.3542, 0.9812, 0.7072], ["O", 0.0342, 0.4716, 0.7835], ["O", 0.6654, 0.35, 0.6806], ["O", 0.0127, 0.9905, 0.7878], ["O", 0.0003, 0.6715, 0.8441], ["O", 0.3596, 0.887, 0.9026], ["O", 0.485, 0.9803, 0.679], ["Zr", 0.0722, 0.5546, 0.8265], ["O", 0.6702, 0.3749, 0.9557], ["O", 0.3243, 0.3146, 0.7324], ["O", 0.8345, 0.1319, 0.7917], ["O", 0.6662, 0.8102, 0.7818], ["Zr", 0.9131, 0.2587, 0.8632], ["O", 0.4689, 0.4625, 0.6803], ["Ta", 0.3036, 0.5381, 0.8779], ["O", 0.6475, 0.967, 0.9061], ["Zr", 0.5128, 0.8343, 0.7584], ["O", 0.1378, 0.7346, 0.793], ["O", 0.6688, 0.4659, 0.9003], ["O", 0.6767, 0.9735, 0.733], ["Zr", 0.3459, 0.034, 0.9309], ["O", 0.1765, 0.892, 0.9599], ["O", 0.3306, 0.8085, 0.7357], ["Zr", 0.037, 0.3535, 0.9349], ["O", 0.3376, 0.6752, 0.96], ["O", 0.1644, 0.9757, 0.9039], ["Zr", 0.0022, 0.8457, 0.9347], ["O", 0.4558, 0.7242, 0.8887], ["O", 0.5221, 0.2498, 0.8382], ["Zr", 0.8385, 0.5037, 0.9281], ["O", 0.2159, 0.3098, 0.7892], ["Zr", 0.4873, 0.3836, 0.9284], ["O", 0.0077, 0.6942, 0.9068], ["Zr", 0.0148, 0.8139, 0.8076], ["O", 0.472, 0.1497, 0.7321], ["O", 0.1698, 0.8545, 0.6799], ["Zr", 0.0086, 0.8333, 0.7071], ["O", 0.3751, 0.5223, 0.8379], ["Ta", 0.5461, 0.9318, 0.866], ["O", 0.9575, 0.9772, 0.9601], ["Zr", 0.1854, 0.1444, 0.7604], ["O", 0.5097, 0.5158, 0.9587], ["O", 0.9734, 0.9681, 0.6807], ["O", 0.946, 0.1073, 0.8453], ["Zr", 0.6847, 0.6493, 0.7577], ["O", 0.862, 0.67, 0.9578], ["O", 0.2388, 0.681, 0.856], ["O", 0.5274, 0.5064, 0.7852], ["O", 0.1639, 0.9814, 0.733], ["O", 0.635, 0.2455, 0.7867], ["Ta", 0.0092, 0.3127, 0.7081], ["O", 0.4286, 0.9772, 0.8431], ["O", 0.4921, 0.9641, 0.7864], ["Zr", 0.8329, 0.4836, 0.7067], ["O", 0.6529, 0.8592, 0.9582], ["O", 0.363, 0.1998, 0.9567], ["O", 0.8822, 0.85, 0.8385], ["O", 0.8713, 0.3701, 0.8304], ["Zr", 0.819, 0.011, 0.9316], ["Ta", 0.4696, 0.1078, 0.8055], ["Zr", 0.1554, 0.6422, 0.7542], ["O", 0.6459, 0.8966, 0.8391], ["O", 0.1652, 0.3333, 0.9601], ["O", 0.6863, 0.8584, 0.6782], ["O", 0.315, 0.1058, 0.7883], ["O", 0.6855, 0.1372, 0.8644], ["O", 0.8615, 0.1533, 0.6814], ["Zr", 0.8209, 0.9573, 0.8078], ["O", 0.869, 0.6545, 0.6799], ["Ta", 0.8102, 0.9741, 0.7067], ["Ta", 0.36, 0.4886, 0.7965], ["O", 0.3448, 0.6475, 0.6789], ["O", 0.6743, 0.4861, 0.7316], ["Zr", 0.0118, 0.9923, 0.8676], ["O", 0.9941, 0.155, 0.7298], ["O", 0.5093, 0.6547, 0.7349], ["O", 0.9645, 0.1858, 0.9038], ["O", 0.8546, 0.3669, 0.8978], ["Zr", 0.8331, 0.2988, 0.782], ["Zr", 0.4695, 0.814, 0.9334], ["O", 0.0041, 0.6558, 0.7303], ["O", 0.1604, 0.4755, 0.7293], ["Zr", 0.3529, 0.5197, 0.7067], ["O", 0.1731, 0.5108, 0.9085], ["O", 0.3316, 0.6326, 0.7806], ["O", 0.3706, 0.4304, 0.8979], ["O", 0.8445, 0.6875, 0.7847], ["O", 0.8702, 0.341, 0.734], ["O", 0.3585, 0.154, 0.6802], ["O", 0.4806, 0.1975, 0.9039], ["O", 0.9665, 0.4412, 0.68], ["Zr", 0.1675, 0.8023, 0.8745], ["Zr", 0.4873, 0.3103, 0.7099], ["O", 0.8325, 0.8296, 0.7288], ["O", 0.1111, 0.4146, 0.8537], ["O", 0.8559, 0.1753, 0.9584], ["O", 0.8894, 0.8999, 0.9041], ["O", 0.4702, 0.9829, 0.9574], ["Zr", 0.636, 0.2929, 0.8738], ["O", 0.972, 0.4748, 0.958], ["O", 0.1594, 0.3444, 0.6805], ["O", 0.1453, 0.9405, 0.8463]]}, "definitions": "The barrier for holes is the channel's valence edge less the insulator's, and that for electrons is the insulator's conduction edge less the channel's. By our own rule, the glass's valence edge passes over one filled level for every 20 anions, which in oxides usually puts it 0.2 to 0.7 eV under the highest, and with nitrogen can put it further. Its conduction edge passes over up to as many empty levels that are spread over fewer than ten atoms.", "run_times": ["r²SCAN and HSE06 on the channel's crystal (4 atoms): 11 s on 16 vCPUs (Intel Xeon).", "melt, quench and vibrations of the glass with PET-MAD, 6 runs (93 atoms): 1,764 to 1,951 s each on 4 vCPUs (AMD EPYC).", "r²SCAN relaxation of the glass in the DFT code, 6 runs (93 atoms): 109 to 373 s each on 16 vCPUs (AMD EPYC, Intel Xeon).", "levels of the glass in the DFT code, once with HSE06 and twice with dielectric-dependent PBE0, 6 runs (93 atoms): 173 to 375 s each on 16 vCPUs (AMD EPYC).", "melt and quench of the insulator on the channel with PET-MAD, 10 runs (270 atoms): 795 to 1,571 s each on 16 vCPUs (AMD EPYC, Intel Xeon).", "r²SCAN relaxation of the stack in the DFT code, 10 runs (360 atoms): 371 to 1,158 s each on 16 vCPUs (AMD EPYC, Intel Xeon)."]}